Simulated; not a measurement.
{"material": "amorphous ZrO₂ on Ga₂AsP", "family": "amorphous insulators on silicon, germanium and other cubic channels", "design": {"channel": "Ga2AsP", "host": "Zr", "guest": "Zr", "share": 0.3, "nitrogen": 0}, "what": "one periodic stack of amorphous ZrO₂ and Ga₂AsP(001), with two interfaces", "formula": "Ga48Zr40As20O92P20", "method": "A stack is periodic, with two abrupt interfaces on Ga₂AsP(001), and has no native oxide, interlayer, hydrogen or fixed charge. Both of the channel's faces end in Ga. The insulator has just enough extra anions to take the electrons of the faces' cut bonds. The channel is an unstrained, ordered cell of eight atoms, and not a random alloy. The insulator was melted and quenched between the faces by the learned potential PET-MAD, with every mass set to 25 u, under restraints that keep the channel whole, its back bonds free of anions, the anions apart and the film unpolarised. Then r²SCAN relaxed it for up to about eight steps at one k-point, with the channel's inner planes held, and lined up the two sides by the potentials at their atoms. The insulator's edges are medians over 6 cells of the glass alone, which PET-MAD quenched and r²SCAN relaxed. They are from PBE0 with 1/ε∞ of exact exchange, in one snapshot of PET-MAD's zero-point and 300 K vibrations. The channel's edges are HSE06's at r²SCAN's lattice, with the valence edge raised as spin–orbit coupling raises r²SCAN's. The code is our DFT code, but for the channel's lattice and spin–orbit shift and the glass's ε∞, which are VASP's.", "check_against_measurements": {"summary": "This method failed its check, against internal photoemission from one group on 12 channels and photoemission from seven groups on silicon. Between channels, a change in the insulator's conduction edge over the channel's valence edge was 0.68 eV off (root mean square), where 0.5 was allowed and predicting no change gives 0.70. A change of insulator was 0.69 eV off for electrons, against 0.64, and 0.87 for holes, against 0.92. Without silica, both were about twice as far off as predicting no change. Against internal photoemission, the conduction edges of insulators other than silica lay 0.5 eV too low on silicon, on average, and 0.5 eV too high on germanium. Barriers for holes were 0.7 eV too high on average, and Al₂O₃'s and HfO₂'s on silicon 0.9 to 2.3 eV too high. Nine of the alloy channels weren't compared, SiGe among them. The channel's gap, which the barrier for electrons subtracts, is unchecked, as are the density, the permittivity and the bonds.", "properties": {}}, "caveats": ["The potential feels no long-range field, and it sets where the ions near the interface end up, and so the interface's dipole. Melting eight pairs again in r²SCAN moved their mean barriers by up to 0.7 eV, and the standard errors leave that out.", "A stack has a gap if r²SCAN gives it over 0.3 eV at its one k-point. The others are averaged in, and the mean is unsound if they are the majority.", "By our own rule, a cell is partly crystallised if its cations' strongest Bragg peak is over half a perfect crystal's. Glassy ones have 0.15 to 0.4 of it, and some lie between.", "The hybrid's gaps of these glasses can miss those of real films by about 2 eV either way. Silica's is 9.9 eV against a measured 8.9 (Afanas'ev and Stesmans, 2000)."], "this_stack": {"electron_barrier_ev": 1.298, "hole_barrier_ev": 2.335, "r2scan_gap_at_one_k_point_ev": 2.112}, "mean_of_all_stacks": {"electron_barrier_ev": 1.178, "hole_barrier_ev": 2.454, "percent_with_a_gap": 100.0}, "partly_crystallised": false, "strongest_bragg_peak_of_the_cations": 0.231, "mean_atom_of_the_channel_faces": {"bonds_to_insulator_anions": 2.0, "bonds_to_insulator_cations": 0.0, "bonds_along_the_face": 0.0, "share_with_under_four_bonds": 0.0}, "largest_force_left_ev_angstrom": 0.107, "quench_ps": 13.8, "structure_from_learned_potential": {"lattice_angstrom": [[11.115, 0.0, 0.0], [0.0, 11.115, 0.0], [0.0, 0.0, 29.932]], "sites_fractional": [["Ga", 0.9951, 0.9833, 0.4661], ["Ga", 0.2929, 0.2997, 0.4729], ["Ga", 0.9896, 0.4792, 0.474], ["Ga", 0.2655, 0.7673, 0.4562], ["Ga", 0.5014, 0.9839, 0.4619], ["Ga", 0.7509, 0.2751, 0.4709], ["Ga", 0.5137, 0.487, 0.4566], ["Ga", 0.78, 0.7627, 0.4673], ["P", 0.1324, 0.3785, 0.4254], ["As", 0.3835, 0.138, 0.423], ["P", 0.1246, 0.8785, 0.4164], ["As", 0.383, 0.6231, 0.4151], ["P", 0.6345, 0.3669, 0.414], ["As", 0.8786, 0.1342, 0.4248], ["P", 0.6381, 0.8702, 0.4196], ["As", 0.8832, 0.6176, 0.4209], ["Ga", 0.0092, 0.2521, 0.375], ["Ga", 0.2512, 0.0093, 0.3734], ["Ga", 0.0045, 0.7479, 0.3717], ["Ga", 0.2436, 0.5005, 0.3725], ["Ga", 0.5054, 0.2462, 0.3704], ["Ga", 0.752, 0.0056, 0.3741], ["Ga", 0.5109, 0.7536, 0.3713], ["Ga", 0.7507, 0.5044, 0.3713], ["P", 0.125, 0.125, 0.3249], ["As", 0.375, 0.375, 0.3249], ["P", 0.125, 0.625, 0.3249], ["As", 0.375, 0.875, 0.3249], ["P", 0.625, 0.125, 0.3249], ["As", 0.875, 0.375, 0.3249], ["P", 0.625, 0.625, 0.3249], ["As", 0.875, 0.875, 0.3249], ["Ga", 0.0044, 0.0, 0.2785], ["Ga", 0.2456, 0.25, 0.2785], ["Ga", 0.0044, 0.5, 0.2785], ["Ga", 0.2456, 0.75, 0.2785], ["Ga", 0.5044, 0.0, 0.2785], ["Ga", 0.7456, 0.25, 0.2785], ["Ga", 0.5044, 0.5, 0.2785], ["Ga", 0.7456, 0.75, 0.2785], ["P", 0.125, 0.375, 0.2321], ["As", 0.375, 0.125, 0.2321], ["P", 0.125, 0.875, 0.2321], ["As", 0.375, 0.625, 0.2321], ["P", 0.625, 0.375, 0.2321], ["As", 0.875, 0.125, 0.2321], ["P", 0.625, 0.875, 0.2321], ["As", 0.875, 0.625, 0.2321], ["Ga", 0.0044, 0.25, 0.1857], ["Ga", 0.2456, 0.0, 0.1857], ["Ga", 0.0044, 0.75, 0.1857], ["Ga", 0.2456, 0.5, 0.1857], ["Ga", 0.5044, 0.25, 0.1857], ["Ga", 0.7456, 0.0, 0.1857], ["Ga", 0.5044, 0.75, 0.1857], ["Ga", 0.7456, 0.5, 0.1857], ["P", 0.125, 0.125, 0.1393], ["As", 0.375, 0.375, 0.1393], ["P", 0.125, 0.625, 0.1393], ["As", 0.375, 0.875, 0.1393], ["P", 0.625, 0.125, 0.1393], ["As", 0.875, 0.375, 0.1393], ["P", 0.625, 0.625, 0.1393], ["As", 0.875, 0.875, 0.1393], ["Ga", 0.9989, 0.0031, 0.0897], ["Ga", 0.2477, 0.2494, 0.0946], ["Ga", 0.9988, 0.5074, 0.0918], ["Ga", 0.2431, 0.751, 0.0901], ["Ga", 0.5078, 0.9989, 0.093], ["Ga", 0.7382, 0.2549, 0.0901], ["Ga", 0.504, 0.5026, 0.0936], ["Ga", 0.7536, 0.7426, 0.0915], ["P", 0.1217, 0.3756, 0.0517], ["As", 0.3865, 0.1353, 0.0475], ["P", 0.1261, 0.8815, 0.0403], ["As", 0.3712, 0.6163, 0.0452], ["P", 0.618, 0.3877, 0.0433], ["As", 0.8535, 0.1203, 0.041], ["P", 0.6292, 0.8681, 0.0485], ["As", 0.8795, 0.6286, 0.0366], ["Ga", 0.0065, 0.2428, 0.0084], ["Ga", 0.2427, 0.0323, 0.0019], ["Ga", 0.9845, 0.7873, 0.9894], ["Ga", 0.2449, 0.4789, 0.0001], ["Ga", 0.4679, 0.2901, 0.9953], ["Ga", 0.7338, 0.9743, 0.9916], ["Ga", 0.5173, 0.7345, 0.0052], ["Ga", 0.7298, 0.5112, 0.9907], ["Zr", 0.9424, 0.3266, 0.7451], ["O", 0.615, 0.5367, 0.502], ["Zr", 0.6343, 0.348, 0.8904], ["O", 0.0453, 0.7764, 0.9304], ["Zr", 0.8141, 0.6049, 0.7266], ["O", 0.1772, 0.6619, 0.7548], ["O", 0.1689, 0.1327, 0.8768], ["O", 0.7898, 0.7114, 0.527], ["O", 0.6415, 0.5444, 0.8669], ["O", 0.1201, 0.5804, 0.6294], ["O", 0.7705, 0.1928, 0.6213], ["Zr", 0.4637, 0.8824, 0.8161], ["O", 0.4014, 0.0329, 0.8539], ["Zr", 0.2991, 0.9288, 0.6325], ["O", 0.1864, 0.5759, 0.9572], ["O", 0.5068, 0.6954, 0.5534], ["O", 0.0656, 0.878, 0.7361], ["O", 0.5843, 0.0226, 0.7976], ["Zr", 0.1376, 0.6603, 0.5655], ["O", 0.0121, 0.3927, 0.8043], ["O", 0.12, 0.1349, 0.9828], ["Zr", 0.6807, 0.9133, 0.7443], ["O", 0.8025, 0.467, 0.6759], ["O", 0.8763, 0.8851, 0.488], ["Zr", 0.1871, 0.2395, 0.9311], ["O", 0.8051, 0.9731, 0.7946], ["Zr", 0.9747, 0.0048, 0.7707], ["O", 0.2418, 0.447, 0.7963], ["O", 0.3163, 0.2331, 0.6863], ["O", 0.9878, 0.1192, 0.711], ["O", 0.3237, 0.0677, 0.9477], ["O", 0.1212, 0.3495, 0.8804], ["O", 0.1378, 0.2824, 0.7438], ["O", 0.9148, 0.6818, 0.6746], ["O", 0.6068, 0.1675, 0.8739], ["O", 0.2836, 0.7556, 0.5998], ["O", 0.9182, 0.9753, 0.6314], ["O", 0.402, 0.4153, 0.496], ["O", 0.0245, 0.3238, 0.6636], ["Zr", 0.9883, 0.8447, 0.67], ["O", 0.2914, 0.9787, 0.5655], ["O", 0.6572, 0.2672, 0.8029], ["O", 0.2408, 0.2142, 0.5194], ["O", 0.7196, 0.624, 0.6069], ["Zr", 0.9026, 0.8743, 0.8934], ["O", 0.3741, 0.7101, 0.6989], ["O", 0.5461, 0.8427, 0.8751], ["O", 0.5581, 0.317, 0.9464], ["O", 0.4684, 0.4722, 0.7677], ["Zr", 0.7657, 0.128, 0.8345], ["O", 0.5746, 0.3226, 0.6772], ["O", 0.0307, 0.9001, 0.8445], ["O", 0.2448, 0.7318, 0.5159], ["Zr", 0.3081, 0.5946, 0.6471], ["O", 0.9346, 0.5535, 0.8627], ["O", 0.2802, 0.8557, 0.8924], ["O", 0.8267, 0.0651, 0.5517], ["O", 0.6129, 0.4262, 0.578], ["Zr", 0.936, 0.3992, 0.8985], ["O", 0.7873, 0.4443, 0.9383], ["O", 0.9869, 0.4978, 0.7236], ["O", 0.4704, 0.3656, 0.8539], ["O", 0.4935, 0.5804, 0.6313], ["Zr", 0.1558, 0.1068, 0.5582], ["Zr", 0.328, 0.3518, 0.7421], ["Zr", 0.6402, 0.0696, 0.5681], ["Zr", 0.8558, 0.2578, 0.5667], ["O", 0.6968, 0.7077, 0.7723], ["O", 0.3139, 0.2328, 0.8037], ["O", 0.0511, 0.9944, 0.5242], ["Zr", 0.2125, 0.6919, 0.9085], ["O", 0.646, 0.7734, 0.6884], ["O", 0.8708, 0.4385, 0.5911], ["Zr", 0.6075, 0.7648, 0.623], ["O", 0.5256, 0.126, 0.6159], ["O", 0.0423, 0.5615, 0.5225], ["O", 0.3132, 0.3414, 0.9702], ["O", 0.3743, 0.996, 0.6879], ["O", 0.4572, 0.8013, 0.9533], ["O", 0.1768, 0.0804, 0.6296], ["O", 0.9268, 0.1806, 0.7981], ["O", 0.71, 0.8949, 0.5908], ["Zr", 0.8203, 0.0985, 0.6758], ["Zr", 0.789, 0.6209, 0.8306], ["O", 0.6891, 0.223, 0.5251], ["O", 0.1898, 0.6185, 0.8497], ["Zr", 0.3829, 0.5195, 0.8305], ["Zr", 0.7565, 0.5434, 0.5472], ["Zr", 0.4869, 0.1865, 0.8191], ["O", 0.2888, 0.887, 0.7946], ["O", 0.5386, 0.9854, 0.5227], ["Zr", 0.8816, 0.8942, 0.5603], ["O", 0.7768, 0.7566, 0.8735], ["O", 0.8362, 0.0338, 0.8852], ["Zr", 0.484, 0.1427, 0.6799], ["O", 0.0228, 0.2248, 0.5721], ["O", 0.6488, 0.0499, 0.6991], ["Zr", 0.4663, 0.5202, 0.5552], ["O", 0.8582, 0.8851, 0.9646], ["O", 0.3989, 0.6092, 0.8943], ["O", 0.4867, 0.2337, 0.7479], ["O", 0.7874, 0.2473, 0.7207], ["Zr", 0.077, 0.5655, 0.7979], ["O", 0.3845, 0.8718, 0.4754], ["O", 0.5081, 0.8492, 0.7517], ["O", 0.2986, 0.4702, 0.6923], ["Zr", 0.5179, 0.6632, 0.741], ["Zr", 0.139, 0.1968, 0.68], ["Zr", 0.6404, 0.3558, 0.7434], ["O", 0.8553, 0.3898, 0.5011], ["Zr", 0.1995, 0.9715, 0.8475], ["Zr", 0.971, 0.4927, 0.6499], ["O", 0.3008, 0.5271, 0.5797], ["Zr", 0.6408, 0.4646, 0.6437], ["O", 0.8496, 0.9277, 0.7124], ["O", 0.1734, 0.8345, 0.6681], ["O", 0.4502, 0.6827, 0.8067], ["Zr", 0.5598, 0.6804, 0.9049], ["O", 0.6067, 0.0104, 0.9553], ["O", 0.8154, 0.2925, 0.872], ["Zr", 0.24, 0.8106, 0.7345], ["O", 0.4718, 0.8788, 0.6096], ["O", 0.6279, 0.5404, 0.7118], ["O", 0.9209, 0.6607, 0.7835], ["O", 0.1335, 0.0731, 0.7937], ["Zr", 0.3931, 0.8362, 0.5443], ["O", 0.6199, 0.6319, 0.9686], ["O", 0.0123, 0.7836, 0.5879], ["O", 0.7845, 0.4592, 0.7713], ["Zr", 0.4617, 0.9677, 0.9215], ["O", 0.0194, 0.3174, 0.953], ["Zr", 0.138, 0.2533, 0.818]]}, "structure_after_r2scan": {"lattice_angstrom": [[11.115, 0.0, 0.0], [0.0, 11.115, 0.0], [0.0, 0.0, 29.932]], "sites_fractional": [["Ga", 0.9859, 0.9784, 0.4661], ["Ga", 0.2836, 0.2923, 0.4731], ["Ga", 0.979, 0.4736, 0.4735], ["Ga", 0.2553, 0.7637, 0.4569], ["Ga", 0.491, 0.9784, 0.4628], ["Ga", 0.744, 0.2709, 0.4709], ["Ga", 0.5048, 0.4825, 0.4568], ["Ga", 0.7705, 0.7581, 0.4669], ["P", 0.1264, 0.3756, 0.4254], ["As", 0.3787, 0.1345, 0.4229], ["P", 0.1178, 0.8765, 0.4161], ["As", 0.3773, 0.6218, 0.4161], ["P", 0.6285, 0.3647, 0.4142], ["As", 0.8736, 0.132, 0.4249], ["P", 0.6308, 0.8689, 0.4197], ["As", 0.8774, 0.6149, 0.4207], ["Ga", 0.0064, 0.2497, 0.375], ["Ga", 0.2477, 0.0062, 0.3733], ["Ga", 0.0015, 0.7447, 0.3715], ["Ga", 0.2405, 0.498, 0.3728], ["Ga", 0.502, 0.2431, 0.3703], ["Ga", 0.7483, 0.0034, 0.3743], ["Ga", 0.507, 0.7505, 0.3714], ["Ga", 0.7467, 0.5012, 0.3712], ["P", 0.125, 0.125, 0.3249], ["As", 0.375, 0.375, 0.3249], ["P", 0.125, 0.625, 0.3249], ["As", 0.375, 0.875, 0.3249], ["P", 0.625, 0.125, 0.3249], ["As", 0.875, 0.375, 0.3249], ["P", 0.625, 0.625, 0.3249], ["As", 0.875, 0.875, 0.3249], ["Ga", 0.0044, 0.0, 0.2785], ["Ga", 0.2456, 0.25, 0.2785], ["Ga", 0.0044, 0.5, 0.2785], ["Ga", 0.2456, 0.75, 0.2785], ["Ga", 0.5044, 0.0, 0.2785], ["Ga", 0.7456, 0.25, 0.2785], ["Ga", 0.5044, 0.5, 0.2785], ["Ga", 0.7456, 0.75, 0.2785], ["P", 0.125, 0.375, 0.2321], ["As", 0.375, 0.125, 0.2321], ["P", 0.125, 0.875, 0.2321], ["As", 0.375, 0.625, 0.2321], ["P", 0.625, 0.375, 0.2321], ["As", 0.875, 0.125, 0.2321], ["P", 0.625, 0.875, 0.2321], ["As", 0.875, 0.625, 0.2321], ["Ga", 0.0044, 0.25, 0.1857], ["Ga", 0.2456, 0.0, 0.1857], ["Ga", 0.0044, 0.75, 0.1857], ["Ga", 0.2456, 0.5, 0.1857], ["Ga", 0.5044, 0.25, 0.1857], ["Ga", 0.7456, 0.0, 0.1857], ["Ga", 0.5044, 0.75, 0.1857], ["Ga", 0.7456, 0.5, 0.1857], ["P", 0.125, 0.125, 0.1393], ["As", 0.375, 0.375, 0.1393], ["P", 0.125, 0.625, 0.1393], ["As", 0.375, 0.875, 0.1393], ["P", 0.625, 0.125, 0.1393], ["As", 0.875, 0.375, 0.1393], ["P", 0.625, 0.625, 0.1393], ["As", 0.875, 0.875, 0.1393], ["Ga", 0.0019, 0.0005, 0.0895], ["Ga", 0.2476, 0.2485, 0.0941], ["Ga", 0.9984, 0.5072, 0.0919], ["Ga", 0.2418, 0.7505, 0.0896], ["Ga", 0.507, 0.0001, 0.093], ["Ga", 0.7381, 0.2541, 0.0903], ["Ga", 0.5042, 0.5028, 0.093], ["Ga", 0.7518, 0.7434, 0.0922], ["P", 0.1194, 0.3733, 0.0514], ["As", 0.3862, 0.1345, 0.0466], ["P", 0.1248, 0.8781, 0.0383], ["As", 0.3712, 0.6178, 0.0445], ["P", 0.617, 0.3847, 0.0427], ["As", 0.8553, 0.117, 0.0425], ["P", 0.6273, 0.8682, 0.0493], ["As", 0.8748, 0.6278, 0.038], ["Ga", 0.0071, 0.236, 0.0086], ["Ga", 0.2472, 0.0276, 0.9999], ["Ga", 0.9761, 0.7804, 0.989], ["Ga", 0.2441, 0.4783, 0.0011], ["Ga", 0.4664, 0.2892, 0.9942], ["Ga", 0.7353, 0.9761, 0.994], ["Ga", 0.5161, 0.7389, 0.0039], ["Ga", 0.725, 0.5142, 0.9915], ["Zr", 0.9246, 0.2917, 0.746], ["O", 0.6046, 0.5312, 0.5027], ["Zr", 0.6012, 0.3369, 0.8832], ["O", 0.0186, 0.7564, 0.9286], ["Zr", 0.7863, 0.5948, 0.7275], ["O", 0.1413, 0.6416, 0.7575], ["O", 0.1637, 0.1302, 0.879], ["O", 0.7785, 0.7065, 0.5269], ["O", 0.6132, 0.5259, 0.8671], ["O", 0.0984, 0.5707, 0.6284], ["O", 0.7565, 0.1847, 0.6215], ["Zr", 0.4333, 0.8689, 0.815], ["O", 0.3709, 0.0187, 0.8502], ["Zr", 0.2779, 0.9151, 0.6348], ["O", 0.1765, 0.5737, 0.9598], ["O", 0.49, 0.6885, 0.5541], ["O", 0.0426, 0.8713, 0.739], ["O", 0.5622, 0.0144, 0.7968], ["Zr", 0.1188, 0.6554, 0.5653], ["O", 0.9816, 0.3562, 0.8067], ["O", 0.1254, 0.1337, 0.9832], ["Zr", 0.658, 0.8969, 0.746], ["O", 0.7786, 0.4691, 0.6745], ["O", 0.8657, 0.8809, 0.4877], ["Zr", 0.1816, 0.2439, 0.9311], ["O", 0.7726, 0.9335, 0.8014], ["Zr", 0.9414, 0.9801, 0.7785], ["O", 0.2118, 0.4238, 0.7966], ["O", 0.296, 0.223, 0.6846], ["O", 0.9614, 0.1158, 0.7109], ["O", 0.332, 0.0597, 0.9466], ["O", 0.111, 0.3497, 0.8813], ["O", 0.1178, 0.2659, 0.7424], ["O", 0.9015, 0.6719, 0.6795], ["O", 0.5625, 0.1365, 0.8769], ["O", 0.2643, 0.7446, 0.6012], ["O", 0.8897, 0.9623, 0.6351], ["O", 0.3917, 0.4102, 0.4957], ["O", 0.0068, 0.3161, 0.6622], ["Zr", 0.9666, 0.8375, 0.6742], ["O", 0.2783, 0.9708, 0.5683], ["O", 0.6217, 0.2615, 0.8102], ["O", 0.2325, 0.2054, 0.5195], ["O", 0.7013, 0.6167, 0.6059], ["Zr", 0.8731, 0.8532, 0.8939], ["O", 0.347, 0.695, 0.7011], ["O", 0.5276, 0.8408, 0.8716], ["O", 0.552, 0.3181, 0.9439], ["O", 0.4372, 0.4631, 0.7687], ["Zr", 0.7262, 0.0993, 0.8363], ["O", 0.5495, 0.317, 0.6778], ["O", 0.9995, 0.8908, 0.8443], ["O", 0.2315, 0.7269, 0.5165], ["Zr", 0.2863, 0.5835, 0.646], ["O", 0.9128, 0.5323, 0.8579], ["O", 0.2398, 0.8434, 0.8923], ["O", 0.8172, 0.0569, 0.5528], ["O", 0.5949, 0.4191, 0.5783], ["Zr", 0.9116, 0.3821, 0.8994], ["O", 0.8, 0.4548, 0.9418], ["O", 0.951, 0.4723, 0.7288], ["O", 0.4264, 0.3488, 0.8543], ["O", 0.4739, 0.5735, 0.6322], ["Zr", 0.1449, 0.0985, 0.5581], ["Zr", 0.3039, 0.3405, 0.7401], ["Zr", 0.6296, 0.0664, 0.568], ["Zr", 0.8468, 0.2514, 0.5676], ["O", 0.6682, 0.6976, 0.7736], ["O", 0.2911, 0.2096, 0.7971], ["O", 0.0437, 0.988, 0.5234], ["Zr", 0.1883, 0.6771, 0.907], ["O", 0.6321, 0.7587, 0.6891], ["O", 0.857, 0.4313, 0.5919], ["Zr", 0.5912, 0.7569, 0.6229], ["O", 0.5131, 0.1183, 0.6157], ["O", 0.0267, 0.5565, 0.5224], ["O", 0.3102, 0.3415, 0.9702], ["O", 0.3576, 0.9902, 0.6871], ["O", 0.4696, 0.81, 0.9509], ["O", 0.1511, 0.0615, 0.6308], ["O", 0.8618, 0.1493, 0.7936], ["O", 0.6909, 0.8866, 0.5894], ["Zr", 0.7967, 0.0881, 0.6766], ["Zr", 0.7599, 0.5998, 0.8294], ["O", 0.6824, 0.2168, 0.5252], ["O", 0.1676, 0.5958, 0.8486], ["Zr", 0.3497, 0.511, 0.8318], ["Zr", 0.7442, 0.5374, 0.5472], ["Zr", 0.4556, 0.1684, 0.817], ["O", 0.2555, 0.8775, 0.7949], ["O", 0.5252, 0.9822, 0.5238], ["Zr", 0.8635, 0.8839, 0.5598], ["O", 0.7438, 0.7304, 0.8789], ["O", 0.8019, 0.0129, 0.887], ["Zr", 0.467, 0.134, 0.6792], ["O", 0.0132, 0.2171, 0.5729], ["O", 0.6283, 0.0375, 0.7], ["Zr", 0.4501, 0.5132, 0.5547], ["O", 0.8496, 0.8792, 0.965], ["O", 0.3804, 0.6093, 0.893], ["O", 0.4684, 0.2231, 0.7473], ["O", 0.7591, 0.248, 0.7201], ["Zr", 0.0412, 0.5381, 0.7988], ["O", 0.3732, 0.8682, 0.4768], ["O", 0.4832, 0.838, 0.7515], ["O", 0.2691, 0.4594, 0.6918], ["Zr", 0.4908, 0.6501, 0.7419], ["Zr", 0.1178, 0.1859, 0.6783], ["Zr", 0.6151, 0.3474, 0.7461], ["O", 0.8464, 0.3842, 0.5015], ["Zr", 0.1754, 0.9651, 0.8493], ["Zr", 0.9512, 0.4836, 0.652], ["O", 0.285, 0.5161, 0.5799], ["Zr", 0.6168, 0.4563, 0.6442], ["O", 0.829, 0.9206, 0.7176], ["O", 0.151, 0.8201, 0.6711], ["O", 0.4136, 0.674, 0.8053], ["Zr", 0.5469, 0.6809, 0.9051], ["O", 0.6101, 0.0233, 0.9593], ["O", 0.7814, 0.2751, 0.8761], ["Zr", 0.2088, 0.7876, 0.7377], ["O", 0.4523, 0.8662, 0.6119], ["O", 0.6018, 0.5265, 0.7136], ["O", 0.8936, 0.6482, 0.7837], ["O", 0.0884, 0.0736, 0.8001], ["Zr", 0.378, 0.8306, 0.5455], ["O", 0.6117, 0.628, 0.9684], ["O", 0.9947, 0.7779, 0.587], ["O", 0.7399, 0.4611, 0.7786], ["Zr", 0.4791, 0.9872, 0.9185], ["O", 0.0079, 0.3014, 0.9515], ["Zr", 0.1294, 0.2479, 0.8211]]}, "definitions": "The barrier for holes is the channel's valence edge less the insulator's, and that for electrons is the insulator's conduction edge less the channel's. By our own rule, the glass's valence edge passes over one filled level for every 20 anions, which in oxides usually puts it 0.2 to 0.7 eV under the highest, and with nitrogen can put it further. Its conduction edge passes over up to as many empty levels that are spread over fewer than ten atoms.", "run_times": ["r²SCAN and HSE06 on the channel's crystal in our DFT code (8 atoms): 49 s on 16 vCPUs (AMD EPYC).", "melt, quench and vibrations of the glass with PET-MAD, 6 runs (99 atoms): 888 to 1,535 s each on 4 vCPUs (AMD EPYC, Intel Xeon).", "r²SCAN relaxation of the glass in our DFT code, 6 runs (99 atoms): 70 to 394 s each on 16 vCPUs (AMD EPYC, Intel Xeon).", "levels of the glass in our DFT code, once with HSE06 and twice with dielectric-dependent PBE0, 6 runs (99 atoms): 195 to 486 s each on 16 vCPUs (AMD EPYC, Intel Xeon).", "melt and quench of the insulator on the channel with PET-MAD, 10 runs (220 atoms): 690 to 1,530 s each on 16 vCPUs (AMD EPYC, Intel Xeon).", "r²SCAN relaxation of the stack in our DFT code, 10 runs (220 atoms): 178 to 397 s each on 16 vCPUs (AMD EPYC, Intel Xeon)."]}